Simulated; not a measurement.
{"formula": "Bi12O16F5", "space_group": "P-1", "property": "effective masses", "method": {"name": "r²SCAN without spin–orbit coupling or phonons, as the bare bands' conductivity masses, averaged over each edge's carriers at 300 K", "program": "The DFT code and BoltzTraP2 26.3.1"}, "notes": ["A carrier's mass is the harmonic mean over directions.", "The distance to the next band is the least at one k-point, among the states within 0.1 eV of the edge.", "A density-of-states mass is that of one band with both spins which would hold as many carriers.", "The moments are held in their order, which a real crystal may have lost at 300 K. Another order, even of nearly the same energy, can halve or double a heavy mass.", "Values are capped at 50 mₑ. A heavier mass is only rough, and the interpolation's noise can make it far too light.", "Coordinates of k are in the reciprocal axes of the conventional cell.", "The remaining notes are on the crystal's structure and ground state.", "r²SCAN can choose the wrong magnetic order, or give one to a crystal that really has none."], "caution": "Some of these results are doubtful; see the notes after them.", "values": {"electron_mass_mₑ": 15, "electron_masses_by_direction_mₑ": {"along a": 7.3, "at 3° from b": 20, "at 2° from the normal to the ab plane": "over 50"}, "electron_density_of_states_mass_mₑ": 4.8, "effective_density_of_conduction_states_at_300_K_per_cm3": 2.6e+20, "conduction_bottom_at": "zone-boundary point k = (0.5, 0, 0)", "distance_to_the_next_conduction_band_of_its_spin_eV": 0.03, "distance_to_the_conduction_bottom_of_the_other_spin_eV": 1.58, "hole_mass_mₑ": 21, "hole_masses_by_direction_mₑ": {"at 2° from a": 10, "at 15° from b": 33, "at 14° from the normal to the ab plane": "over 50"}, "hole_density_of_states_mass_mₑ": 6.7, "effective_density_of_valence_states_at_300_K_per_cm3": 4.4e+20, "valence_top_at": "Γ", "distance_to_the_next_valence_band_of_its_spin_eV": 0.0, "distance_to_the_valence_top_of_the_other_spin_eV": 0.31}, "structure": {"cell": {"a": 7.685, "b": 10.444, "c": 13.393, "alpha": 79.19, "beta": 84.46, "gamma": 85.98}, "sites": [["Bi", "2i", 0.0307, 0.4332, 0.8697], ["Bi", "2i", 0.0773, 0.2597, 0.6372], ["Bi", "2i", 0.1219, 0.052, 0.3802], ["Bi", "2i", 0.1832, 0.8996, 0.1383], ["Bi", "2i", 0.2157, 0.4367, 0.3913], ["Bi", "2i", 0.2425, 0.737, 0.8854], ["Bi", "2i", 0.2594, 0.2737, 0.1103], ["Bi", "2i", 0.2927, 0.5721, 0.6332], ["Bi", "2i", 0.319, 0.1037, 0.862], ["Bi", "2i", 0.3711, 0.9468, 0.6176], ["Bi", "2i", 0.4211, 0.7491, 0.3704], ["Bi", "2i", 0.4593, 0.59, 0.1188], ["O", "2i", 0.0083, 0.635, 0.9359], ["O", "2i", 0.0491, 0.2057, 0.8083], ["O", "2i", 0.0771, 0.4492, 0.6951], ["O", "2i", 0.0962, 0.0637, 0.5527], ["O", "2i", 0.1358, 0.6167, 0.4451], ["O", "2i", 0.1743, 0.8672, 0.3133], ["O", "2i", 0.2237, 0.4599, 0.1647], ["O", "2i", 0.2305, 0.7265, 0.0632], ["O", "2i", 0.2672, 0.5788, 0.7968], ["O", "2i", 0.2895, 0.2679, 0.9481], ["O", "2i", 0.3007, 0.3784, 0.5429], ["O", "2i", 0.327, 0.1411, 0.6841], ["O", "2i", 0.3845, 0.9589, 0.4465], ["O", "2i", 0.4423, 0.5403, 0.328], ["O", "2i", 0.451, 0.7879, 0.2], ["O", "2i", 0.4866, 0.6275, 0.9407], ["F", "1a", 0, 0, 0], ["F", "1d", 0.5, 0, 0], ["F", "2i", 0.0178, 0.9176, 0.7871], ["F", "2i", 0.1233, 0.7771, 0.6182], ["F", "2i", 0.4574, 0.2519, 0.3735], ["F", "2i", 0.4778, 0.0776, 0.2163]], "relaxed_in": "r²SCAN", "starting_structure": "a calculated one from the Materials Project"}, "ground_state": {"method": "r²SCAN", "program": "dft", "energy_above_hull_meV_per_atom": 44, "magnetic_order": "ferromagnetic", "kind_of_order_is_decided_in_this_method": false}, "notes_on_the_results": {"notes": ["Electrons, whose edge lies at the zone-boundary point k = (0.5, 0, 0): 7.34 mₑ along a, 19.6 at 3° from b and 110 at 2° from the normal to the ab plane, with a harmonic mean of 15.3. Their density-of-states mass, that of one band with both spins which would hold as many carriers as all their valleys do, is 4.81 mₑ. At the edge's own wavevector, the next band of its spin lies 0.11 eV higher. Among the states within 0.1 eV of the edge, that vertical distance falls to about 0.03 eV. The other spin's edge lies about 1.58 eV higher.", "Holes, whose edge lies at Γ: 10.2 mₑ at 2° from a, 33.3 at 15° from b and 58 at 14° from the normal to the ab plane, with a harmonic mean of 20.7. Their density-of-states mass, that of one band with both spins which would hold as many carriers as all their valleys do, is 6.75 mₑ. At the edge's own wavevector, the next band of its spin lies 0.05 eV lower. Among the states within 0.1 eV of the edge, that vertical distance falls to zero. The other spin's edge lies about 0.31 eV lower.", "The gap of these bands, 0.43 eV, is well under HSE06's, 1.09, so their edges may be other states than the real ones, or have other shapes.", "The remaining notes are on the crystal's structure and ground state.", "The crystal's relaxation began in space group C2 with 33 atoms in the primitive cell, and didn't keep that symmetry.", "The magnetic order is undecided, since the lowest states are too close to rank with confidence.", "The gap depends on the order: in r²SCAN and on the same k-points, another state, with opposed spins and no net moment, has a gap that is 0.06 eV wider.", "The ground state's band edges weren't searched for again with spin–orbit coupling, so its gap with that may be too wide.", "In r²SCAN, a gap as narrow as this crystal's is often half the real one, or less."], "on_the_method": {"known_error": "We have no test on magnets or on bands as narrow as its electrons' and holes', whose masses depend strongly on the functional, and whose real carriers often hop as small polarons."}}, "run_times": {"this_property": ["r²SCAN single point with band energies, 7 runs (66 atoms, 48 k-points, spin-polarised): from 2.5 min (bands at 31 k-points) to 24 min (bands at 160 k-points) on 16 vCPUs, summing to 95 min.", "BoltzTraP2, band interpolation and Boltzmann transport (66 atoms, 9 bands, 146 irreducible k-points): 3 s on 4 vCPUs (Intel Xeon).", "Together these used 25 vCPU-hours."]}}